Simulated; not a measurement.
{"formula": "C6H5N2Cl", "space_group": "P-1", "property": "band gap under pressure", "method": {"name": "r²SCAN+rVV10, from cells of slightly less and more volume with the shape and atoms relaxed, at 0 K", "program": "dft", "known_error": "In our tests of r²SCAN on nine mostly stiff crystals without moments, the gap's dE/d ln V was on average 1.0 eV from the measured one and its dE/dP 7 meV per GPa, though a soft crystal's error per GPa can be many times that."}, "notes": ["Its molecules, chains or layers are only weakly bound to one another, so the modulus, and any slope per GPa, is rough.", "The remaining notes are on the crystal's structure and ground state.", "In a crystal of molecules, the gap in r²SCAN+rVV10 was typically 35 to 45% narrower than by G₀W₀ in our tests."], "caution": "Some of these results are doubtful; see the notes after them.", "values": {"gap_slope_with_pressure_meV_per_GPa": 85.8, "gap_slope_with_log_volume_eV": -1.14, "least_direct_gap_slope_with_log_volume_eV": -0.96, "hydrostatic_bulk_modulus_GPa": 13.2}, "structure": {"cell": {"a": 6.291, "b": 7.283, "c": 8.121, "alpha": 64.29, "beta": 69.93, "gamma": 76.06}, "sites": [["C", "2i", 0.1102, 0.1821, 0.1339], ["C", "2i", 0.1129, 0.7236, 0.8616], ["C", "2i", 0.1416, 0.6792, 0.5805], ["C", "2i", 0.1991, 0.1631, 0.2741], ["C", "2i", 0.2113, 0.6933, 0.0072], ["C", "2i", 0.2403, 0.6524, 0.7185], ["H", "2i", 0.1493, 0.2145, 0.516], ["H", "2i", 0.2104, 0.1294, 0.0212], ["H", "2i", 0.2298, 0.6323, 0.4626], ["H", "2i", 0.3691, 0.0899, 0.2841], ["H", "2i", 0.4112, 0.5764, 0.7142], ["N", "2i", 0.0715, 0.231, 0.4115], ["N", "2i", 0.2942, 0.6595, 0.1256], ["Cl", "2i", 0.3202, 0.1841, 0.6804]], "relaxed_in": "r²SCAN+rVV10", "starting_structure": "a measured one from the Crystallography Open Database"}, "ground_state": {"method": "r²SCAN+rVV10", "program": "dft", "energy_above_hull_meV_per_atom": 303, "band_gap_eV": 2.62, "magnetic_order": "none"}, "notes_on_the_results": {"notes": ["With 2% less and more volume (steps of 0.02 in ln V), and the shape and atoms relaxed, the pressure changes by +0.28 and −0.25 GPa, which is a bulk modulus of 13.2 GPa. Each 1% of volume changes a by 0.47%, b by 0.48% and c by 0.15%, and the angles too.", "The r²SCAN+rVV10 gap changes by +23 meV when squeezed and by −23 meV when stretched, so dE/d ln V is −1.14 eV and dE/dP is 85.8 meV per GPa.", "The least direct gap changes by +19 meV when squeezed and by −19 meV when stretched, so its dE/d ln V is −0.96 eV and its dE/dP is 72.3 meV per GPa.", "A slope of under 1 eV in the volume is within the method's error, so even its sign is unsure.", "The remaining notes are on the crystal's structure and ground state.", "Its volume ends 11% smaller than in the measured structure from which it began. The calculation leaves out thermal and zero-point expansion."]}, "run_times": {"this_property": ["r²SCAN+rVV10 relaxation in a fixed cell, 11 runs (28 atoms, 150 k-points): from 16 s (1 step) to 94 s (7 steps) on 16 vCPUs (Intel Xeon), summing to 9.5 min.", "r²SCAN+rVV10 single point with band energies, 3 runs (28 atoms, 36 k-points): from 7 s (bands at 41 k-points) to 26 s (bands at 87 k-points) on 16 vCPUs (Intel Xeon), summing to 47 s.", "Together these used 2.7 vCPU-hours."]}}